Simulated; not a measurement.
{"formula": "Cs6CdF8", "space_group": "R-3", "property": "effective masses", "method": {"name": "r²SCAN without spin–orbit coupling or phonons, as the bare bands' conductivity masses, averaged over each edge's carriers at 300 K", "program": "The DFT code and BoltzTraP2 26.3.1", "known_error": "We have no test on bands as narrow as its holes', whose masses depend strongly on the functional, and whose real carriers often hop as small polarons, while in our tests the electrons' masses of 12 semiconductors were 8% off HSE06's."}, "notes": ["A carrier's mass is the harmonic mean over directions.", "The distance to the next band is the least at one k-point, among the states within 0.1 eV of the edge.", "A density-of-states mass gives the effective density of states at 300 K, and can lie under the conductivity mass where a band isn't parabolic.", "Coordinates of k are in the reciprocal axes of the conventional cell.", "The remaining notes are on the crystal's structure and ground state.", "The gap of a halide in r²SCAN is typically 25 to 35% too narrow, by our tests."], "values": {"electron_mass_mₑ": 0.53, "electron_masses_by_direction_mₑ": {"in the ab plane": 0.51, "along c": 0.57}, "electron_density_of_states_mass_mₑ": 0.52, "effective_density_of_conduction_states_at_300_K_per_cm3": 9.3e+18, "conduction_bottom_at": "Γ", "distance_to_the_next_conduction_band_eV": 1.11, "hole_mass_mₑ": 26, "hole_masses_by_direction_mₑ": {"in the ab plane": 23, "along c": 34}, "hole_density_of_states_mass_mₑ": 21, "effective_density_of_valence_states_at_300_K_per_cm3": 2.5e+21, "valence_top_at": "zone-boundary point k = (0, 0, 1.5)", "distance_to_the_next_valence_band_eV": 0.0}, "structure": {"cell": {"a": 8.474, "c": 17.424}, "sites": [["Cs", "18f", 0.0226, 0.4053, 0.913], ["Cd", "3a", 0, 0, 0], ["F", "6c", 0, 0, 0.343], ["F", "18f", 0.0106, 0.2259, 0.0735]], "relaxed_in": "r²SCAN", "starting_structure": "a calculated one from the Alexandria database"}, "ground_state": {"method": "r²SCAN", "program": "dft", "energy_above_hull_meV_per_atom": 49, "magnetic_order": "none"}, "notes_on_the_results": {"notes": ["The valence band comes within 0.02 eV of its top at Γ too.", "The interpolation failed our checks on a uniform k-mesh of 162 points, so these masses are from one of 500, with any finer points near the band edges."]}, "run_times": {"this_property": ["r²SCAN single point with band energies (15 atoms, 3×3×3 k-mesh, bands at 30 k-points): 12 s on 4 vCPUs (AMD EPYC).", "r²SCAN single point with band energies, 9 runs (15 atoms, 3×3×3 k-mesh): from 6 s (bands at 78 k-points) to 25 s (bands at 503 k-points) on 16 vCPUs, summing to 2.2 min.", "BoltzTraP2, band interpolation and Boltzmann transport, 2 runs (15 atoms, 9 bands): 7 s (170 irreducible k-points) and 17 s (720 irreducible k-points) on 4 vCPUs (Intel Xeon).", "Together these used 37 vCPU-minutes."]}}